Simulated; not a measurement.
{"material": "amorphous Nb₇₃Bi₂₇ oxide", "nominal_atomic_percent": {"Bi": 8.36, "Nb": 22.6, "O": 69.04}, "how_its_cells_were_made": "The learned potential PET-MAD-S 1.6 cooled 6 melts of about 98 atoms (starting temperature 3400 to 4100 K) at 75 to 90 K/ps, with its pressure corrected to DFT's, to 45% of their starting temperature, and then to 300 K in a few ps. VASP, in r²SCAN+rVV10 without spin, then relaxed each glass's atoms and volume at 0 K. Springs kept the hot anions from pairing. So fast a quench leaves more disorder than a real glass has, and the composition may really crystallise or unmix.", "cell": "Number 4 of 6. One cell's values scatter about the glass's.", "atoms_in_the_cell": {"Bi": 8, "Nb": 22, "O": 67}, "structure": {"method": "A learned potential's quench, last relaxed in r²SCAN+rVV10 by our DFT code.", "cubic_cell_side_angstrom": 11.239, "positions_angstrom": {"Bi": [[1.72, 7.34, 6.14], [7.03, 4.76, 6.77], [5.36, 1.0, 6.0], [6.29, 9.72, 2.43], [3.59, 1.13, 9.83], [2.85, 7.14, 2.55], [2.14, 10.54, 3.75], [8.95, 0.82, 9.31]], "Nb": [[7.27, 2.76, 0.18], [4.1, 8.62, 8.45], [10.45, 10.18, 6.35], [7.24, 8.5, 10.38], [6.32, 6.59, 3.7], [1.13, 10.11, 0.51], [4.79, 1.72, 2.47], [10.85, 3.92, 6.54], [9.34, 8.14, 2.08], [0.32, 3.61, 10.14], [9.78, 0.08, 1.48], [0.24, 2.53, 2.55], [9.26, 7.29, 5.54], [6.68, 8.67, 6.66], [8.71, 4.71, 2.65], [10.22, 8.86, 9.66], [1.99, 1.37, 6.31], [2.93, 4.15, 0.42], [9.93, 5.92, 8.74], [5.21, 5.66, 10.19], [2.57, 3.85, 4.29], [8.28, 1.74, 4.79]], "O": [[10.67, 10.24, 8.19], [6.13, 4.16, 11.23], [7.93, 3.23, 3.66], [4.32, 2.99, 3.74], [9.05, 8.46, 0.14], [7.44, 7.92, 2.3], [1.37, 5.0, 0.02], [9.71, 6.33, 2.01], [10.52, 10.74, 10.84], [6.4, 0.97, 4.12], [1.42, 2.0, 4.12], [5.68, 5.62, 5.07], [4.87, 7.63, 2.9], [4.31, 10.29, 9.07], [10.11, 5.1, 10.34], [8.37, 5.97, 4.38], [8.79, 8.97, 6.52], [11.23, 2.87, 0.77], [8.7, 1.09, 0.24], [0.97, 4.43, 5.35], [3.76, 2.38, 1.05], [0.54, 8.59, 10.76], [6.31, 8.49, 8.67], [2.34, 9.3, 1.68], [9.62, 8.28, 3.96], [6.32, 9.62, 0.29], [1.96, 3.78, 2.42], [3.99, 5.58, 0.95], [2.22, 11.07, 10.64], [4.84, 8.16, 6.69], [2.38, 8.4, 4.38], [7.37, 2.11, 6.33], [8.78, 7.33, 9.31], [2.71, 0.96, 7.93], [8.43, 9.82, 9.43], [6.86, 5.33, 2.42], [7.74, 6.8, 6.81], [2.41, 8.65, 7.65], [11.09, 7.49, 8.57], [10.47, 3.96, 3.15], [0.61, 0.46, 1.72], [3.37, 0.17, 5.35], [8.65, 3.81, 1.0], [4.07, 7.19, 9.71], [11.15, 8.47, 5.86], [3.04, 5.62, 4.19], [9.3, 0.19, 5.47], [9.81, 1.38, 2.91], [9.66, 2.99, 5.49], [6.36, 1.59, 1.41], [3.9, 4.27, 9.99], [10.43, 6.05, 6.32], [10.44, 2.34, 9.52], [0.8, 11.02, 5.75], [10.75, 9.5, 1.87], [9.08, 4.47, 7.71], [0.45, 2.27, 6.99], [1.98, 2.7, 10.21], [6.57, 6.83, 10.95], [3.05, 2.91, 5.99], [8.41, 10.3, 2.26], [7.27, 2.25, 9.65], [6.02, 5.34, 8.58], [6.44, 10.49, 6.54], [6.84, 8.22, 4.8], [4.05, 0.07, 2.68], [0.36, 4.62, 8.34]]}}, "density": {"method": "The volume that VASP's r²SCAN+rVV10 gave after the learned potential's quench.", "known_error": "It was 4% from the measured density (root mean square) in 45 oxide glasses and dense films.", "g_per_cm3": 5.6}, "thermal_conductivity": {"method": "Calculated by the harmonic theory of Allen and Feldman, in r²SCAN+rVV10 without spin, by our plane-wave PAW DFT code. That relaxed the cell's atoms again at its volume, to 0.003 eV/Å, and found its force constants by perturbation theory, at 500 eV and Γ. They were interpolated to 4×4×4 wavevectors, with the long-ranged forces of the Born charges. A mode's diffusivity sums its couplings to the others by the heat flux, and we gave that sum's delta function a Gaussian's standard deviation of 1 meV, which is four spacings of the lower half of the modes. The modes have Bose–Einstein statistics, and the structure is frozen at every temperature. Anharmonicity, the long free paths of sound waves, any electrons' heat and a film's interfaces are left out.", "known_error": "It usually reads low, and it failed its check on films. For about 55 bulk oxide glasses at room temperature, it gave a median 0.8 of the measured value, and 0.65 to 1.1 for eight in ten. About a quarter of those were measured as diffusivities, which we multiplied by our own heat capacities. For 19 oxide and nitride films the median was 0.8 too, but that range was 0.5 to 1.6, and it predicted the changes between one laboratory's films no better than assuming none. In–Zn and In–Ga–Zn oxides read 0.45 to 0.75, and no oxide of Hf or Zr could be checked. Other temperatures are nearly unchecked, and the cold values can be much lower still, as Si₃N₄'s was at 100 K.", "at_300_k_w_per_m_k": 0.678, "along_x_y_and_z_at_300_k_w_per_m_k": [0.621, 0.753, 0.659], "by_temperature_w_per_m_k": {"100 K": 0.347, "150 K": 0.473, "200 K": 0.563, "250 K": 0.629, "300 K": 0.678, "400 K": 0.741, "500 K": 0.777, "600 K": 0.8}}, "dielectric_response": {"method": "Perturbation theory in r²SCAN+rVV10 by our DFT code, on a shifted 2×2×2 mesh, with the ions' part from the harmonic modes at Γ. One soft mode can dominate that part in a cell.", "known_error": "These weren't themselves checked against measurements. In 356 oxide cells both constants were a median 2% above those of a method in VASP, whose static constant erred by about 25% against measured oxides. That one was 1.6 to 1.8 times too high for five of nine films with much La or Zr, and only 0.4 to 0.6 of the four highest measured constants, those of Nb₂O₅, SrTa₂O₆, LaLuO₃ and a bismuth borate.", "electronic_dielectric_constant": 4.87, "static_dielectric_constant": 33.8, "mean_born_charges_e": {"Bi": 4.57, "Nb": 6.25, "O": -2.6}}, "run_times": ["r²SCAN+rVV10 relaxation, perturbation theory with a field and Allen–Feldman sums in our DFT code (97 atoms): 734 s on 16 vCPUs (AMD EPYC)."]}